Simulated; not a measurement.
{"formula": "Lu", "space_group": "P6_3/mmc", "property": "relaxed structure and ground state", "method": {"name": "r²SCAN", "program": "dft", "in_general": "The crystal is relaxed with density functional theory in a plane-wave PAW code, using r²SCAN, a meta-GGA functional, with spin. DFT starts from a learned potential's guess (PET-MAD or PET-OMat) where that lies near the starting structure, and from the starting structure too where the guess goes far. A few collinear magnetic orders are tried wherever a moment survives, and the relaxation keeps the starting symmetry unless such an order lowers it. All this is at 0 K, for perfectly ordered crystals, without zero-point energy, spin–orbit coupling, a Hubbard U or long-range dispersion forces."}, "values": {"volume_Å3_per_atom": 29.29, "density_g_per_cm3": 9.92, "formation_energy_eV_per_atom": 0.0, "cohesive_energy_eV_per_atom": 4.33, "band_gap_eV": 0.0, "magnetic_order": "ferromagnetic", "net_spin_moment_μB_per_formula_unit": 0.58, "largest_atomic_spin_moment_μB": 0.32}, "structure": {"cell": {"a": 3.475, "c": 5.603}, "sites": [["Lu", "2c", "1/3", "2/3", 0.25]], "relaxed_in": "r²SCAN", "starting_structure": "a measured one from the Crystallography Open Database", "before_relaxation": {"space_group": "P6_3/mmc", "cell": {"a": 3.51, "c": 5.567}, "sites": [["Lu", "2c", "1/3", "2/3", 0.25]]}}, "measured": ["Measured at an unlisted temperature: a = 3.510 Å and c = 5.567 Å (Harris and Raynor, Journal of the Less-Common Metals 17, 336, 1969; COD 1538083). The relaxed volume is 1.4% smaller."], "notes_on_the_results": {"notes": ["Relaxed Lu: space group P6_3/mmc, 2 atoms in the primitive cell, 29.29 Å³ per atom, 9.92 g/cm³", "Neighbours: Lu has 12 Lu (6 at 3.45 and 6 at 3.47 Å) [anticuboctahedron].", "Formation energy: 0.000 eV per atom, from hcp Lu (space group P6_3/mmc, ferromagnetic in r²SCAN, unlike the real metal; the moments lower it by about 25 meV per atom).", "Magnetism: ferromagnetic, with a net moment of 0.58 μB per formula unit (μ₀M = 0.229 T). The moments within atomic spheres, whose radii are about 0.4 of each atom's shortest bond and so grow with it, are Lu 0.32 μB.", "This is the lowest state found from eight collinear starts. On the structure relaxed from parallel spins, rougher runs with fewer k-points give the states these energies in meV per Lu, by the share of Lu–Lu pairs that are opposed: parallel, 0; half at 3.45 Å (0.2 μB on Lu), +13.9; no moments, +31. With each relaxed and with the full k-points, the best other state lies 11.7 meV per Lu higher.", "Band gap (r²SCAN): none, so it is a metal. The density of states at the Fermi level, averaged over about 0.1 eV, is 0.81 per eV per atom. Its spin polarisation is 10%, in favour of the minority spin."]}, "run_times": {"this_calculation": ["r²SCAN single point, 8 runs: from 5 s (2 atoms, 196 k-points, spin-polarised) to 5.0 min (4 atoms, 576 k-points, spin-polarised, light settings) on 4 vCPUs, summing to 15 min.", "r²SCAN single point (8 atoms, 288 k-points, spin-polarised, light settings): 34 s on 16 vCPUs (AMD EPYC).", "r²SCAN relaxation (2 atoms, 2,025 k-points, spin-polarised, 4 steps): 51 s on 4 vCPUs (AMD EPYC).", "r²SCAN relaxation, 4 runs (spin-polarised): from 18 s (4 atoms, 484 k-points, 4 steps) to 2.2 min (4 atoms, 2,166 k-points, 5 steps) on 16 vCPUs (AMD EPYC), summing to 4.1 min.", "r²SCAN single point with band energies (2 atoms, 4,332 k-points, bands at 300 k-points, spin-polarised): 34 s on 4 vCPUs (AMD EPYC).", "Together these used 2.3 vCPU-hours."]}}